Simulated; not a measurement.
{"formula": "WOCl4", "space_group": "I4", "property": "a first look at the phonon spectrum and its stability", "method": {"name": "harmonic phonons in a learned potential, starting from the crystal as relaxed in r²SCAN+rVV10", "program": "the learned potential PET-OMat", "settings": {"potential": "PET-OMat"}, "run_in": "PET-OMat", "by_quantity": ["standard entropy: PET-OMat, harmonic, on a structure that the potential relaxed and DFT didn't, at 298 K", "heat capacity: PET-OMat, harmonic, at constant volume, on a structure that the potential relaxed and DFT didn't, at 298 K", "highest phonon at Γ without LO–TO splitting: PET-OMat, harmonic, on a structure that the potential relaxed and DFT didn't"], "in_general": "The potential, and not DFT, relaxes the crystal. Force constants come from moving each atom in a supercell. A potential has no electric fields or spins, so the LO–TO splitting is missing. In PET-MAD, 14 of 217 non-magnetic crystals known at room temperature have imaginary modes, and nine in ten of the stable ones' entropies lie within 8% of measured ones (CRC Handbook; Robie and Hemingway, 1995). The potential gives the forces, and no DFT is run. Our own scripts relax the crystal, and find the force constants and frequencies at the calculated wavevectors. phonopy interpolates, and the scripts sum over its modes.", "caveats": ["The potential has no electric fields, so a polar insulator's LO–TO splitting is missing, and the top of its spectrum may be too low. PET-OMat learned no dispersion forces, so the low modes that move whole layers, chains or molecules are unsure."]}, "notes": ["Dispersion: every mode's frequency in cm⁻¹ along three lines from Γ, in the reciprocal axes of the conventional cell, up to the wave that doubles the primitive cell. A point with * is interpolated."], "structure": {"cell": {"a": 8.429, "c": 3.901}, "sites": [["W", "2a", 0, 0, 0], ["O", "2a", 0, 0, 0.4438], ["Cl", "8c", 0.0705, 0.7396, 0.9256]], "relaxed_in": "r²SCAN+rVV10", "starting_structure": "a measured one from the Crystallography Open Database"}, "values": {"has_no_imaginary_phonon_by_a_learned_potential": true, "lowest_optical_phonon_at_Γ_(negative_if_imaginary)_by_a_learned_potential_in_cm⁻¹": 30, "highest_phonon_at_Γ_without_the_LO_shift_by_a_learned_potential_in_cm⁻¹": 558, "lowest_phonon_among_the_waves_that_double_the_cell_(negative_if_imaginary)_by_a_learned_potential_in_cm⁻¹": 8, "most_imaginary_phonon_(negative_or_0_if_there_is_none)_by_a_learned_potential_in_cm⁻¹": 0, "top_of_the_phonon_spectrum_by_a_learned_potential_in_cm⁻¹": 858, "mean_phonon_frequency_by_a_learned_potential_in_cm⁻¹": 223, "ratio_of_the_lowest_phonon_gap's_upper_edge_to_its_lower_(1_if_there_is_no_gap)_by_a_learned_potential": 1.04, "zero-point_energy_by_a_learned_potential_in_meV_per_atom": 41.6, "vibrational_entropy_at_298_K_by_a_learned_potential_in_J/(K·mol_of_atoms)": 34.6, "harmonic_heat_capacity_at_298_K_by_a_learned_potential_in_J/(K·mol_of_atoms)": 21.9}, "notes_on_the_results": {"notes": ["Harmonic phonons in the learned potential PET-OMat, which learned PBE, from moving each atom in a supercell at least 17 Å across. The potential itself relaxed the crystal, to 30.08 Å³ per atom (30% more than in r²SCAN+rVV10) and space group I4/m, and every value here is for that structure, which DFT didn't relax. The potential has no electric fields, so a polar insulator's LO–TO splitting is missing, and the top of its spectrum may be too low. PET-OMat learned no dispersion forces, so the low modes that move whole layers, chains or molecules are unsure. PET-OMat learned the oxides and fluorides of W with a Hubbard U.", "Structure as PET-OMat, and not DFT, relaxed it: {\"group\": \"I4/m\", \"cell\": {\"a\": 9.699, \"c\": 3.836}, \"sites\": [[\"W\", \"2a\", 0, 0, 0], [\"O\", \"2b\", 0, 0, 0.5], [\"Cl\", \"8h\", 0.057, 0.233, 0]]} Neighbours: W has 2 O at 1.92 Å (180° apart) and 4 Cl at 2.33 Å [WO₂Cl₄ octahedron]. O has 2 W at 1.92 Å (180° apart). Cl has 1 W at 2.33 Å. The shortest W–W distance is 3.84 Å.", "Stability: no mode is imaginary at the wavevectors that were calculated, and the interpolation finds none between them, though it can miss a weak instability to a uniform strain. But the mode of 8 cm⁻¹ at q = (1/2, 1/2, 0) is within the calculation's noise of zero, and so might be imaginary. Here q is in the reciprocal axes of the conventional cell. After ≡ comes the shortest equivalent wavevector.", "At Γ the optical modes are at 30, 40, 89, 126 (×2), 129 (×2), 190, 319, 353 (×2), 366 (×2), 371 and 558 cm⁻¹. The whole spectrum's top is 858 cm⁻¹.", "On the zone's boundary, where a wave doubles the cell, the lowest mode at each point is 8 cm⁻¹ at q = (1/2, 1/2, 0), 14 cm⁻¹ at q = (0, 0, 1) ≡ (1, 0, 0) and 32 cm⁻¹ at q = (1/2, 0, 1/2). The softest has 54% of its kinetic energy on W and 41% on Cl, and moves the atoms mostly perpendicular to c.", "Branches, with each element's share of their kinetic energy: 12 from 0 to 327 cm⁻¹ (78% Cl, 20% W); 5 from 339 to 396 cm⁻¹ (53% Cl, 36% O, 11% W); 1 from 558 to 858 cm⁻¹ (96% O). The widest gap between them spans 162 cm⁻¹. The lowest gap runs from 327 to 339 cm⁻¹, and the frequency of its upper edge is 1.04 times that of its lower edge.", "The mean frequency is 223 cm⁻¹. By element it is 171 for W, 462 for O and 177 for Cl. At 298 K the root-mean-square displacement along one axis, averaged over all directions, is 0.190 Å for W, 0.212 Å for O and 0.262 Å for Cl. No displacement here counts as a value, and each may be far off, since they rest on a mode that is too near zero beside the calculation's noise.", "The zero-point energy is 41.6 meV per atom, and the vibrational free energy, with it, is −19 meV per atom at 298 K, −155 at 600 K and −393 at 1000 K. At 298 K the entropy is 34.6 and the heat capacity at constant volume 21.9 J/(K·mol of atoms), which is 88% of 3R. These leave out anharmonicity, thermal expansion and any part of the electrons or spins.", "Along (ζ, 0, 0), ζ = 0: 0 (×3), 30, 40, 89, 126 (×2), 129 (×2), 190, 319, 353 (×2), 366 (×2), 371, 558; ζ = 1/4*: 7, 12, 12, 30, 41, 89, 126, 127, 129 (×2), 190, 320, 354, 355, 366, 367, 375, 558; ζ = 1/2*: 12, 19, 21, 31, 42, 88, 127, 128, 129, 129, 188, 321, 358, 359, 367, 370, 380, 558; ζ = 3/4*: 14, 21, 25, 31, 43, 87, 128, 128, 129 (×2), 187, 324, 360, 361, 369, 375, 380, 558; ζ = 1: 14, 26 (×2), 28, 43, 87, 128 (×2), 129 (×2), 186, 327, 361 (×2), 370, 378 (×2), 558.", "Along (ζ, ζ, 0), ζ = 0: as above; ζ = 1/8*: 4, 5, 11, 30, 40, 89, 126, 127, 129, 129, 190, 320, 352, 355, 366, 366, 373, 558; ζ = 1/4*: 7, 9, 20, 30, 41, 88, 125, 128, 129, 130, 189, 320, 350, 359, 366, 367, 382, 558; ζ = 3/8*: 8, 10, 24, 30, 41, 88, 125, 128, 129, 130, 189, 321, 347, 361, 365, 368, 392, 558; ζ = 1/2: 8, 10, 25, 30, 41, 88, 125, 128, 130, 130, 188, 322, 346, 362, 365, 368, 396, 558.", "Along (0, 0, ζ), ζ = 0: as above; ζ = 1/4*: 24 (×2), 31, 96 (×2), 98, 110, 148 (×2), 189, 236, 313, 343 (×2), 356, 359 (×2), 839; ζ = 1/2*: 32, 59 (×2), 63 (×2), 106, 128, 151 (×2), 188, 309, 312, 340, 342 (×2), 347 (×2), 838; ζ = 3/4*: 26 (×2), 30, 97, 98 (×2), 112, 147 (×2), 187, 232, 319, 347, 349 (×2), 365 (×2), 818; ζ = 1: 14, 26 (×2), 28, 43, 87, 128 (×2), 129 (×2), 186, 327, 361 (×2), 370, 378 (×2), 558."]}, "run_times": {"this_calculation": ["The learned potential PET-OMat, relaxation, and finite-displacement phonons in a supercell (144 atoms, 36 displacements): 23 s on 4 vCPUs (AMD EPYC).", "phonopy, phonon spectrum and thermal properties from given force constants (6 atoms): 1 s on 4 vCPUs (AMD EPYC).", "phonopy, phonon dispersion from given force constants (6 atoms): 1 s on 4 vCPUs (AMD EPYC).", "Together these used 1.7 vCPU-minutes."]}}